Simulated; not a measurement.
{"formula": "Mn2(AsO4)(OH)", "space_group": "Pnnm", "property": "orbital make-up of the electronic states", "method": {"name": "r²SCAN+U (U = 1.7 eV on Mn), with Löwdin's projections of the states", "program": "our DFT code", "known_error": "In our tests on eleven compounds of Cr to Ni, VASP's U, which acts on other orbitals than our DFT code's, gave the d states 1 to 9 points more of the valence edge, in one made the lowest empty state another band's, and moved the d states' centre up by up to 0.4 eV and the anion's p down by up to 0.6 in the five where those were compared, while another choice of orbitals often changes a share by 10 to 60% of itself."}, "notes": ["Our DFT code projects the states on free atoms' orbitals, made orthogonal by Löwdin's method, and our own script averages over energy, so counts and shares are approximate.", "A shell's centre is the mean energy of the middle 80% of its filled states, over all its element's atoms, and its marks are the means around their 10% and 90% points. Its count includes its share of the bonds, so a formally empty shell has one too.", "What a shell has below the lowest energy that is counted, as in the 2s bands of N, O and F, is left out, so its count can be short.", "Energies are from the valence-band top, and states are counted down to −12 eV, or −17 for As 4s. A shell may have gaps between its marks, so its centre is a mean and needn't be a level. Weight in a distant band can pull a mark far out, and the centre too.", "The U lowers the filled states of the shell that it acts on and raises the empty ones, so these figures depend on its size.", "The shares of the highest filled and the lowest empty state are means over any states that are degenerate with them. Those within 0.3 eV can differ, since a flatter band nearby can outweigh that state.", "The remaining notes are on the crystal's structure and ground state.", "In our tests on oxides of divalent Mn or Ni, the gap in r²SCAN with a U was mostly too narrow, by up to 1.8 eV.", "r²SCAN+U can choose the wrong magnetic order, or give one to a crystal that really has none."], "caution": "Some of these results are doubtful; see the notes after them.", "values": {"filled_shells": {"Mn 3d": {"electrons_per_atom": 5.2, "centre_eV": -2.39, "lower_mark_eV": -5.0, "upper_mark_eV": -0.5}, "H 1s": {"electrons_per_atom": 0.3, "centre_eV": -6.95, "lower_mark_eV": -7.4, "upper_mark_eV": -4.9}, "As 4s": {"electrons_per_atom": 0.5, "centre_eV": -9.99, "lower_mark_eV": -10.2, "upper_mark_eV": -8.4}, "As 4p": {"electrons_per_atom": 1.2, "centre_eV": -6.27, "lower_mark_eV": -7.2, "upper_mark_eV": -3.6}, "O 2p": {"electrons_per_atom": 5.1, "centre_eV": -4.19, "lower_mark_eV": -7.2, "upper_mark_eV": -1.8}}, "shares_within_0.3_eV_of_the_valence_band_top_percent": {"Mn 3d": 56, "O 2p": 39, "As 4p": 1, "the rest": 4}, "shares_within_0.3_eV_of_the_conduction_band_bottom_percent": {"As 4s": 15, "O 2p": 12, "H 1s": 3, "Mn 3d": 2, "As 4p": 1, "the rest": 67}, "shares_of_the_highest_filled_state_percent": {"Mn 3d": 54, "O 2p": 41, "As 4p": 1, "the rest": 4}, "shares_of_the_lowest_empty_state_percent": {"As 4s": 15, "O 2p": 9, "H 1s": 3, "Mn 3d": 2, "As 4p": 1, "the rest": 70}}, "structure": {"cell": {"a": 8.536, "b": 8.728, "c": 6.33}, "sites": [["Mn", "4e", 0, 0, 0.2481], ["Mn", "4g", 0.1422, 0.3672, 0], ["H", "4g", 0.2168, 0.0827, 0], ["As", "4g", 0.2452, 0.7451, 0], ["O", "4g", 0.1043, 0.609, 0], ["O", "4g", 0.1136, 0.128, 0], ["O", "4g", 0.4172, 0.6471, 0], ["O", "8h", 0.2249, 0.8592, 0.2154]], "relaxed_in": "r²SCAN+U (U = 1.7 eV on Mn)", "starting_structure": "a measured one from the Crystallography Open Database"}, "ground_state": {"method": "r²SCAN+U", "program": "our DFT code", "energy_above_hull_meV_per_atom": 0, "magnetic_order": "antiferromagnetic"}, "notes_on_the_results": {"notes": ["The rest of the states lies in shells that aren't named, such as most elements' outer s, or in no orbital, as between the atoms. At the conduction-band bottom it is so large that the named shells are a poor description. Most metals' empty p shells aren't projected on, so their neighbours' counts and shares take in part of that weight.", "The remaining notes are on the crystal's structure and ground state.", "In rougher runs, whose k-points may differ, another magnetic order lies only 3.0 meV per Mn above the one that is given, and has a gap in r²SCAN+U that is about 0.3 eV narrower."]}, "run_times": {"this_property": ["Our DFT code, r²SCAN+U single point with density of states (72 atoms, 3×3×3 k-mesh, 252-point k-mesh for the density of states, spin-polarised): 8.2 min on 16 vCPUs (AMD EPYC)."]}}